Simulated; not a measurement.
{"formula": "SrMg3Al8", "space_group": "P3m1", "property": "optical response and colour of a metal", "method": {"name": "r²SCAN", "program": "dft", "known_error": "In our tests on 21 metals, its reflectance near 633 nm missed the measured one by 4 percentage points in the median, but by 19 to 28 in copper, TiN and AuAl₂, and in an earlier test by 38 in VN."}, "notes": ["The spectrum is that of independent particles, without local fields or spin–orbit coupling. The free electrons' damping isn't calculated, but taken as 0.1 eV. The transitions between bands are smeared by 0.1 eV, and their lifetimes, which would smooth peaks and dips, are left out.", "A reflectance is a flat surface's at normal incidence, and the colour is that of its mirror reflection in daylight. They and ε are means over polarisations. The film is free-standing and has that mean ε, and the sunlight is AM1.5G. The sphere is far smaller than the wavelength, and a value for a range is a mean over photon energy.", "The lowest plasmon is taken as the first energy at which ε₁ rises through zero with an ε₂ under 2, or under 5 if that zero is sharp. The strongest peak of energy loss can lie far higher. Over 8 eV ε₁ often grazes zero, so the plasmon can be many eV wide, and another zero could have counted. Its energy hasn't been tested against measurement."], "values": {"unscreened_plasma_energy_of_free_electrons_eV": 5.24, "least_unscreened_plasma_energy_over_polarisations_eV": 4.37, "polarisation_of_plasmon_and_onset": "across c", "lowest_plasmon_eV": 13.57, "interband_onset_eV": null, "reflectance_percent": {"450 nm": 78, "550 nm": 77, "633 nm": 78, "650 nm": 78}, "permittivity_at_633_nm": {"ε1": -26, "ε2": 28}, "interband_ε2": {"0.5 eV": 195, "0.75 eV": 118, "1 eV": 68, "1.25 eV": 51, "1.5 eV": 39, "2 eV": 26, "3 eV": 11, "5 eV": 2.4}, "plasmonic_quality_−ε1/ε2_at_633_nm": 0.95, "colour_CIELAB": {"L*": 90, "a*": 1, "b*": -1, "C*": 1}, "sunlight_absorbed_by_an_opaque_piece_percent": 20, "daylight_through_a_10_nm_film_percent": 14, "width_of_hyperbolic_range_eV": 0.0, "absorption_of_a_small_sphere_in_water_um2_per_um3": {"400 to 700 nm": 7.6, "700 to 1350 nm": 2.1}, "mean_interband_ε2_from_800_to_2500_nm": 84}, "structure": {"cell": {"a": 5.498, "c": 9.052}, "sites": [["Sr", "1a", 0, 0, 0], ["Mg", "1a", 0, 0, 0.38], ["Mg", "1b", "1/3", "2/3", 0.4989], ["Mg", "1b", "1/3", "2/3", 0.8495], ["Al", "1c", "2/3", "1/3", 0.4421], ["Al", "1c", "2/3", "1/3", 0.934], ["Al", "3d", 0.4973, 0.5027, 0.1992], ["Al", "3d", 0.8365, 0.1635, 0.6783]], "relaxed_in": "r²SCAN", "starting_structure": "a calculated one from the Alexandria database"}, "ground_state": {"method": "r²SCAN", "program": "dft", "energy_above_hull_meV_per_atom": 58, "magnetic_order": "none"}, "notes_on_the_results": {"notes": ["The free electrons' plasma energy is 5.24 eV (5.6 across c and 4.4 along c). The plasmon is given for light polarised across c, where the crystal conducts best. With the transitions between bands, the lowest plasmon lies at 13.57 eV, where that polarisation's ε₁ rises through zero and ε₂, with the free electrons' part, is 0.09.", "For light polarised across c, the ε₂ of the transitions between bands is already over 1 at 0.3 eV, the lowest energy that is looked at, so no onset is given. A clear window, in which it stays under 1 just above the plasmon, is looked for only where the plasmon lies under 5 eV.", "The absorption of a small sphere of it in water has no strong, clear peak between 0.5 and 5 eV, but rises to 89 μm² per μm³ by 5 eV. The sphere's plasmon needs ε₁ near −3.5 and a small ε₂."]}, "run_times": {"this_property": ["r²SCAN single point with independent-particle optics (12 atoms, 288 k-points, 109 bands, k·p interpolation between the k-points): 79 s on 4 vCPUs (AMD EPYC)."]}}